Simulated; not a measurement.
{"formula": "Cd3(AsO4)2", "space_group": "P2_1/c", "property": "point defect", "of": {"defect": "Si on As's site", "site": ["As", "4e", 0.082, 0.6366, 0.8922]}, "method": {"name": "HSE06 supercell at one k-point, with the atoms held where r²SCAN left them after a search in PBEsol, and corrected for its size", "program": "VASP 6.6.1, with our DFT code for the band gap and the permittivities, and pydefect 0.10.1 for the correction", "known_error": "Only two deep acceptors' levels were checked, which were 0.06 and 0.13 eV deeper than measured; it binds localised holes less deeply than our study in r²SCAN, by up to 2 eV in the widest gaps."}, "notes": ["Only the nearest neighbours are listed, so longer bonds may be left out.", "The remaining notes are on the crystal's structure and ground state.", "The gap of an oxide of Zn, Cd, In or tetravalent Sn in r²SCAN is often half the real one."], "caution": "Some of these results are doubtful; see the notes after them.", "values": {"host_band_gap_eV": 3.5, "stable_charges": [0, -1], "further_charges_may_be_stable": true, "transition_levels": [{"charges": "0/-1", "above_valence_band_eV": 1.17, "below_conduction_band_eV": 2.33}]}, "structure": {"cell": {"a": 9.283, "b": 12.048, "c": 6.634, "beta": 98.36}, "sites": [["Cd", "4e", 0.0513, 0.1165, 0.1557], ["Cd", "4e", 0.2817, 0.0809, 0.666], ["Cd", "4e", 0.356, 0.692, 0.6305], ["As", "4e", 0.082, 0.6366, 0.8922], ["As", "4e", 0.3931, 0.0877, 0.187], ["O", "4e", 0.0764, 0.2043, 0.5972], ["O", "4e", 0.0787, 0.5669, 0.6697], ["O", "4e", 0.1204, 0.5624, 0.1089], ["O", "4e", 0.2115, 0.7345, 0.8759], ["O", "4e", 0.2644, 0.0761, 0.9812], ["O", "4e", 0.2921, 0.1341, 0.3617], ["O", "4e", 0.47, 0.5383, 0.7518], ["O", "4e", 0.477, 0.6813, 0.3457]], "relaxed_in": "r²SCAN", "starting_structure": "a measured one from the Crystallography Open Database"}, "ground_state": {"method": "r²SCAN", "program": "our DFT code", "energy_above_hull_meV_per_atom": 0, "magnetic_order": "none"}, "notes_on_the_results": {"notes": ["Charges from +1 to −1 were calculated, in a supercell of 104 atoms whose images lie 10.6 Å apart. There, at one mean-value k-point, away from Γ, VASP relaxed 13 defect structures with PBEsol, and then, with r²SCAN, the best at each charge that the defect held. A relaxation stops, often at its first step in the second functional, once it is predicted to gain under 4 meV more in the first or 8 meV in the second, and that gain is counted. One that runs out of steps may have up to 50 meV left. The size correction (after Kumagai and Oba) uses a static permittivity of 10.3 to 11.6 by axis. Of two sites it is on the one that is lowest at a charge of −1, by 0.06 eV in PBEsol. Its other charges were started only there, and on another site its levels may differ.", "VASP then ran HSE06 on two of the defect's structures and on the perfect cell, with the atoms held. Those are the states that were stable in r²SCAN or might become so, and the hybrid hasn't tested any other charge. The valence-band top is the perfect cell's highest level, moved by r²SCAN's step from its k-point to the true top, and the gap of 3.5 eV is HSE06's by our DFT code.", "As the Fermi level rises through the gap, the defect's charge goes from 0 to −1. (0/−1) lies 1.17 eV above the valence-band top and 2.33 eV below the conduction-band bottom. No positive state was found to be stable in the gap (but no starting structure put a second hole into the first one's distortion).", "Counting from the valence-band top, the study from r²SCAN's energies, in the same gap, has (0/−1) at 1.64 eV. That study's energy at a charge of 0 isn't plain r²SCAN's, whose self-interaction tends to spread a carrier. The trapped hole's energy is taken from its orbital, as calculated in the same structure without that carrier.", "At a charge of −1, it has 4 O at 1.63 Å, where As had 4 O at 1.69 Å. At a charge of 0, with one unpaired electron and 68% of the atoms' spin on one O, it has 4 O at 1.61 to 1.68 Å, where As had 4 O at 1.69 Å.", "At a charge of 0, HSE06 leaves a force of 0.8 eV/Å, net of any in the perfect cell, on an atom, so that state might gain up to some tenths of an eV by relaxing. With self-interaction taken out, the study in r²SCAN traps a hole 1.64 eV from the valence-band top, at a charge of 0. Methods can differ by half an eV or more on such a carrier, even on one structure.", "At a charge of +1, r²SCAN's own state would be stable. It is left out, since this method can't put a further hole's energy on the same footing as the trapped first one's, so the defect may well turn positive.", "HSE06 often makes so wide a gap too narrow, by a few tenths of an eV or, in the widest, by over 2 eV, so levels may lie further from one edge or both than is given, and one just inside the true gap may be missed."]}, "run_times": {"this_property": ["Our DFT code, r²SCAN single point (52 atoms, 12 k-points): 28 s on 4 vCPUs (AMD EPYC).", "Our DFT code, HSE06 single point with band energies (52 atoms, 12 k-points, bands at 1 k-point): 5.1 min on 32 vCPUs (AMD EPYC).", "Our DFT code, r²SCAN single point with band energies (52 atoms, 45 k-points, bands at 4 k-points): 31 s on 16 vCPUs (AMD EPYC).", "Our DFT code, r²SCAN DFPT Γ-point phonons, permittivity and Born charges with their ground state (52 atoms, 24 k-points, further k-points of its own for the field's response): 10 min on 16 vCPUs (AMD EPYC).", "pydefect, finite-size charge corrections, 22 runs: 2 to 4 s each on 4 vCPUs (AMD EPYC), summing to 58 s.", "Its runs, timed or not, include those on the perfect crystal, and the semilocal search for the defect's structures."]}}